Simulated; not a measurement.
{"formula": "Np2BrCl5", "space_group": "Pm", "property": "effective masses", "method": {"name": "r²SCAN+rVV10 without spin–orbit coupling or phonons, as the bare bands' conductivity masses, averaged over each edge's carriers at 300 K", "program": "The DFT code and BoltzTraP2 26.3.1"}, "notes": ["A carrier's mass is the harmonic mean over directions.", "The distance to the next band is the least at one k-point, among the states within 0.1 eV of the edge.", "The masses are averaged over magnetic domains.", "The moments are held in their order, which a real crystal may have lost at 300 K. Another order, even of nearly the same energy, can halve or double a heavy mass.", "Values are capped at 50 mₑ. A heavier mass is only rough, and the interpolation's noise can make it far too light.", "In reality an actinide's 5f bands are much changed by spin–orbit coupling and by correlation, which are left out, so the figures for any edge that is made of them are only a rough guide.", "The remaining notes are on the crystal's structure and ground state.", "A partly filled 5f shell has several states in r²SCAN, and a calculation can end in one that is up to 0.1 eV per atom above the lowest, with another gap and another ranking of the magnetic orders.", "The ground state's moments on neptunium are the spins alone, without the orbital moments that spin–orbit coupling brings. The real moments on neptunium, and their order, may be quite different, or they may vanish.", "r²SCAN puts the filled 5f levels of neptunium too high and the empty ones too low, so the real gap may be much wider than r²SCAN's, as it was by 1.5 to 2 eV in our tests of three dioxides.", "With spin–orbit coupling a gap in r²SCAN+rVV10 is usually too narrow, so it needn't be nearer the real one than the gap without.", "r²SCAN+rVV10 can choose the wrong magnetic order, or give one to a crystal that really has none."], "caution": "Some of these results are doubtful; see the notes after them.", "values": {"electron_mass_mₑ": "over 50", "electron_masses_by_direction_mₑ": {"along b": "over 50", "at 8° from [10−1]": "over 50", "at 7° from [101]": "over 50"}, "electron_density_of_states_mass_mₑ": 33, "effective_density_of_conduction_states_at_300_K_per_cm3": 4.8e+21, "distance_to_the_next_conduction_band_of_its_spin_eV": 0.0, "hole_mass_mₑ": "over 50", "hole_masses_by_direction_mₑ": {"along b": "over 50", "at 2° from the normal to the ab plane": "over 50", "at 2° from a": "over 50"}, "hole_density_of_states_mass_mₑ": 32, "effective_density_of_valence_states_at_300_K_per_cm3": 4.5e+21, "distance_to_the_next_valence_band_of_its_spin_eV": 0.0}, "structure": {"cell": {"a": 7.347, "b": 4.29, "c": 7.495, "beta": 118.56}, "sites": [["Np", "1a", 0, 0, 0], ["Np", "1b", 0.336, 0.5, 0.6676], ["Br", "1a", 0.3926, 0, 0.4114], ["Cl", "1a", 0.0577, 0, 0.6343], ["Cl", "1a", 0.5805, 0, 0.9433], ["Cl", "1b", 0.2759, 0.5, 0.0196], ["Cl", "1b", 0.7626, 0.5, 0.7331], ["Cl", "1b", 0.9741, 0.5, 0.2512]], "relaxed_in": "r²SCAN+rVV10", "starting_structure": "a calculated one from the Open Quantum Materials Database"}, "ground_state": {"method": "r²SCAN+rVV10", "program": "dft", "energy_above_hull_meV_per_atom": 2, "magnetic_order": "antiferromagnetic"}, "notes_on_the_results": {"notes": ["Electrons: 65 mₑ along b, 120 at 8° from [10−1] and 130 at 7° from [101], with a harmonic mean of 95. Their density-of-states mass, with all bands and valleys, is 33.1 mₑ. At the edge's own wavevector, the next band of its spin lies 0.03 eV higher. Among the states within 0.1 eV of the edge, that vertical distance falls to zero.", "Holes: 53 mₑ along b, 67 at 2° from the normal to the ab plane and 97 at 2° from a, with a harmonic mean of 68. Their density-of-states mass, with all bands and valleys, is 31.9 mₑ. At the edge's own wavevector, the next band of its spin lies 0.01 eV lower. Among the states within 0.1 eV of the edge, that vertical distance falls to zero.", "The gap of these bands, 1.98 eV, is well under HSE06's, 3.73, so their edges may be other states than the real ones, or have other shapes.", "The magnetic cell is twice as large as the crystal's primitive cell. That folds the bands, so the next band can be the same one, brought from another wavevector.", "A check of the slopes at some points suggests that the interpolation makes the electrons about 8% too heavy.", "The remaining notes are on the crystal's structure and ground state.", "In its magnetic order, a distortion shifts atoms by up to 0.04 Å, which is averaged out in the structure that is given."], "on_the_method": {"known_error": "We have no test on magnets or on bands as narrow as its electrons' and holes', whose masses depend strongly on the functional, and whose real carriers often hop as small polarons."}}, "run_times": {"this_property": ["r²SCAN+rVV10 single point with band energies, 4 runs (16 atoms, 96 k-points, spin-polarised): from 2.0 min (bands at 72 k-points) to 9.3 min (bands at 320 k-points) on 16 vCPUs, summing to 20 min.", "BoltzTraP2, band interpolation and Boltzmann transport (16 atoms, 28 bands, 106 irreducible k-points): 9 s on 4 vCPUs (AMD EPYC).", "Together these used 5.3 vCPU-hours."]}}